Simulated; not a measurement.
{"formula": "KTlGeTe3", "space_group": "P-1", "property": "Bader charges", "method": {"name": "r²SCAN+rVV10, with Bader's analysis of the density", "program": "our DFT code", "known_error": "In our tests on over 100 crystals, our DFT code's and VASP's mean charges of an element differed by 0.01 e in the median, and by about 0.3 e at most, in perchlorates, where our DFT code's match a calculation with all the electrons."}, "notes": ["Sites are numbered by element in the order of the structure's list, and are given only where an element's atoms differ by 0.05 e or more.", "A Bader charge is not an oxidation state: in a salt it's usually smaller, and in an alloy it also counts how the atoms share the space.", "Our own script averages the atoms' charges, and gives any maximum of the density on a bond between two like atoms of a non-metal or metalloid to those atoms.", "The values leave out spin–orbit coupling.", "The remaining notes are on the crystal's structure and ground state.", "Without spin–orbit coupling, a narrow gap in r²SCAN+rVV10 of a compound of Sb, Te, Hg or Tl can be too wide as well as too narrow."], "structure": {"cell": {"a": 6.978, "b": 7.206, "c": 9.177, "alpha": 76.44, "beta": 77.36, "gamma": 73.43}, "sites": [["K", "2i", 0.1601, 0.4977, 0.1828], ["Tl", "2i", 0.3299, 0.787, 0.4302], ["Ge", "2i", 0.1474, 0.9496, 0.8183], ["Te", "2i", 0.1875, 0.1989, 0.5709], ["Te", "2i", 0.2403, 1.0261, 0.0614], ["Te", "2i", 0.3223, 0.5956, 0.7864]], "relaxed_in": "r²SCAN+rVV10", "starting_structure": "a calculated one from the Open Quantum Materials Database"}, "values": {"mean_charges_e": {"K": 0.81, "Tl": 0.42, "Ge": 0.43, "Te": -0.55}, "charges_of_unlike_sites_e": {"Te1": -0.6, "Te2": -0.42, "Te3": -0.64}, "mean_basin_volumes_Å3": {"K": 22.5, "Tl": 32.9, "Ge": 20.3, "Te": 45.4}}, "ground_state": {"method": "r²SCAN+rVV10", "program": "our DFT code", "energy_above_hull_meV_per_atom": 23, "magnetic_order": "none"}, "run_times": {"this_property": ["Our DFT code, r²SCAN+rVV10 single point with Bader charges (12 atoms, 100 k-points): 22 s on 16 vCPUs (Intel Xeon)."]}}